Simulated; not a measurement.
{"formula": "LiBa2Ag4Al5", "space_group": "Amm2", "property": "plasma frequency and Fermi velocity", "method": {"name": "r²SCAN", "program": "The DFT code and BoltzTraP2 26.3.1", "known_error": "In our tests on 28 metals, its plasma frequencies missed the measured ones by 13% in the median and were mostly too high, most of all in the magnets Fe and FeSn, at 1.7 and 2.6 times the measured."}, "notes": ["BoltzTraP2 interpolated the bands from 336 irreducible k-points. The sums over the Fermi surface are at 300 K, without spin–orbit coupling. The plasma frequency is Drude's, unscreened. All electrons are taken to have one mean free path λ, which isn't calculated. Correlations that make electrons heavier are left out."], "values": {"plasma_frequency_eV": 2.81, "rms_fermi_velocity_1e5_m_per_s": 4.15, "resistivity_times_mean_free_path_1e-16_ohm_m2": 27.6, "lowest_plasma_frequency_eV": 2.71, "highest_plasma_frequency_eV": 2.98, "resistivity_times_mean_free_path_along_best_axis_1e-16_ohm_m2": 23.7, "resistivity_times_mean_free_path_along_worst_axis_1e-16_ohm_m2": 30.3}, "structure": {"cell": {"a": 5.541, "b": 11.06, "c": 8.67}, "sites": [["Li", "2a", 0, 0, 0], ["Ba", "2a", 0, 0, 0.4062], ["Ba", "2b", 0.5, 0, 0.7476], ["Ag", "4d", 0, 0.1994, 0.8028], ["Ag", "4e", 0.5, 0.1907, 0.3497], ["Al", "2b", 0.5, 0, 0.1542], ["Al", "8f", 0.2498, 0.2049, 0.0725]], "relaxed_in": "r²SCAN", "starting_structure": "a calculated one, made by putting other elements into a structure from the Materials Project or the Crystallography Open Database and relaxing it with the learned potential PET-OMat"}, "ground_state": {"method": "r²SCAN", "program": "dft", "energy_above_hull_meV_per_atom": 3, "magnetic_order": "none"}, "notes_on_the_results": {"notes": ["The plasma frequency is 2.98 eV along b, 2.73 along a and 2.71 along c, with a root mean square of 2.81. On their own k-mesh, these sums have 0.39 states per eV and atom at the Fermi level.", "The resistivity times λ is 23.7 × 10⁻¹⁶ Ω m² along b, 30.0 along c and 30.3 along a, with a harmonic mean of 27.6."]}, "run_times": {"this_property": ["r²SCAN single point with band energies, 5 runs (12 atoms, 192 k-points): from 9 s (bands at 58 k-points) to 59 s (bands at 320 k-points) on 16 vCPUs, summing to 2.6 min.", "BoltzTraP2, band interpolation and Boltzmann transport, 3 runs (12 atoms, 5 bands): from 3 s (58 irreducible k-points) to 5 s (336 irreducible k-points) on 4 vCPUs (AMD EPYC), summing to 11 s.", "Together these used 42 vCPU-minutes."]}}